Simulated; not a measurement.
{"formula": "CuScF5", "space_group": "C2/c", "property": "magnetic ground state among collinear orders", "method": {"name": "r²SCAN", "program": "dft", "known_error": "On insulators without a U in our tests, it told rightly whether a magnet has a net moment or is an antiferromagnet in 124 of 135, missed measured ordered moments by 0.4 μB on average, and gave an order to 9 of 22 that really have none. Its competing phases and elements may have used one too. Put on one zero, their energies agreed within 0.13 meV per atom in nine of ten, but about one magnetic run in fifty ended in another state."}, "notes": ["The moments are spins alone, and a site's is that within a sphere whose radius is about 0.4 of its atom's shortest bond.", "A label such as F3 counts that element's sites, in the structure's order."], "caution": "Some of these results are doubtful; see the notes after them.", "values": {"magnetic_order": "antiferromagnetic", "kind_of_order_is_decided_in_this_method": true, "net_moment_μB_per_formula_unit": 0.0, "site_moments_μB": {"Cu": [0.78, -0.78], "F3": [0.05, -0.05]}, "list_of_orders": [{"order": "spins opposed in all of the Cu–Cu pairs at 3.38 Å and all at 5.39 Å", "energy_meV_per_magnetic_atom": -9.5}, {"order": "the ground state's order (spins opposed in all of the Cu–Cu pairs at 3.38 Å and none at 5.39 Å)", "energy_meV_per_magnetic_atom": -9.4}, {"order": "spins opposed in half of the Cu–Cu pairs at 3.38 Å and none at 5.39 Å", "energy_meV_per_magnetic_atom": -4.7}, {"order": "spins opposed in half of the Cu–Cu pairs at 3.38 Å and all at 5.39 Å", "energy_meV_per_magnetic_atom": -4.7}, {"order": "parallel spins", "energy_meV_per_magnetic_atom": 0}]}, "structure": {"cell": {"a": 8.229, "b": 6.948, "c": 6.753, "beta": 111.52}, "sites": [["Cu", "4a", 0, 0, 0], ["Sc", "4e", 0, 0.445, 0.25], ["F", "4e", 0, 0.1321, 0.25], ["F", "8f", 0.015, 0.3335, 0.9582], ["F", "8f", 0.2394, 0.0494, 0.6353]], "relaxed_in": "r²SCAN", "starting_structure": "a calculated one from the Alexandria database"}, "ground_state": {"method": "r²SCAN", "program": "dft", "energy_above_hull_meV_per_atom": 33}, "notes_on_the_results": {"notes": ["By their coarse meshes of k-points, the list's energies can be several meV off.", "Spins are opposed in all of the Cu–Cu pairs at 3.38 Å. The spins form alternating (001) layers, 3.1 Å apart.", "This is the lowest state found from eight collinear starts. The list's distances and energies, per Cu, are from rougher runs with fewer k-points, on the structure relaxed from parallel spins. With the full k-points, and relaxed only where that promised a gain, this state lies 9.4 meV per Cu below parallel spins. Relaxing this order promised next to no gain, so its structure is the one to which the parallel start relaxed. The list leaves out further states, from −1.3 up.", "Without a U, the gap in r²SCAN of a compound with moments on an open d shell can be several times too narrow."]}}